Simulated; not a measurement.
{"formula": "LaAg3Al2", "space_group": "P6/mmm", "property": "electron–phonon coupling and superconductivity", "method": {"name": "An attempt at harmonic phonons and their coupling to the electrons by linear response in r²SCAN, without spin–orbit coupling, and then at the isotropic Eliashberg equations, with an assumed μ* of 0.13, the conventional value (arXiv:cond-mat/9604124), which we take at the phonons' root mean square energy", "program": "dft", "known_error": "In our tests, several metals that have been made had an imaginary phonon in PBEsol, and of the 48 that didn't, three had one in r²SCAN."}, "notes": ["The remaining notes are on the crystal's structure and ground state.", "A real form can lie above another if it is made at high pressure or temperature. DFT can also misrank two forms, as r²SCAN puts rutile above anatase, and hcp Co above bcc."], "caution": "Some of these results are doubtful; see the notes after them.", "structure": {"cell": {"a": 5.754, "c": 4.239}, "sites": [["La", "1a", 0, 0, 0], ["Ag", "3g", 0.5, 0, 0.5], ["Al", "2c", "1/3", "2/3", 0]], "relaxed_in": "r²SCAN", "starting_structure": "a calculated one from the Materials Project"}, "values": {"electron_phonon_coupling_lambda": null, "superconducting_temperature_K": null}, "ground_state": {"method": "r²SCAN", "program": "dft", "energy_above_hull_meV_per_atom": 85, "magnetic_order": "none"}, "notes_on_the_results": {"notes": ["No value is given. Its phonons are real at the calculated wavevectors but come out imaginary between them, as they do in a crystal that is nearly unstable, or on a mesh that is too coarse. One such is 2.4i meV, which may be a real instability or the interpolation's fault. There were 3 runs, in which the phonons' mesh, the k-points and the Fermi surface's mesh stood for supercells of the following widths. At 11, 34 and 92 Å, some phonons came out imaginary between the calculated wavevectors, and λ was 0.74. At 13, 38 and 94 Å, some phonons came out imaginary between the calculated wavevectors, and λ was 0.79. At 17, 34 and 102 Å, some phonons came out imaginary between the calculated wavevectors. No larger mesh was tried, by our limits on a calculation's memory and time. The last run that gave numbers is the one at 13, 38 and 94 Å.", "The run's numbers follow all the same. They may be far off.", "The DFT code relaxed the crystal again in r²SCAN, where its volume is 0.2% smaller. Linear response gave its harmonic phonons and their coupling to the electrons, on a mesh that stands for a supercell 13 Å wide. The electrons' smearing of 0.4 eV, with which the phonons were calculated, can hide a weak charge-density wave. For the sums over the Fermi surface, the phonons and their coupling were interpolated onto a much denser mesh.", "Coupling: λ = 0.79, with 0.50 states per eV per atom at r²SCAN's Fermi level. The phonons that couple have a logarithmic mean of 7.5 meV and a root mean square of 13.6 meV, so λ⟨ω²⟩ = 145 meV². That product goes inversely as the mass of the atoms that move, so it weighs light atoms most, and compares the strength of scattering only between crystals of like masses. The highest phonon is 35.4 meV.", "Phonons under 7.2 meV give half of λ. By wavevector, the 33% of the zone that couples most strongly gives half. The three lowest of the 18 branches give 57%. By the atoms that move, La gives 0.27, Ag gives 0.32 and Al gives 0.20.", "Transition: the isotropic Eliashberg equations give 2.7 K with an assumed repulsion of μ* = 0.13 at the phonons' root mean square energy, 3.5 K with 0.10 and 2.0 K with 0.16. McMillan's formula gives 3.2 K, and Allen and Dynes's 3.3 K.", "The anisotropic equations, which let the gap vary over the Fermi surface as it can in a clean crystal, and follow the density of states away from the Fermi level, give 3.0 K. At a quarter of that temperature, the middle 90% of the states at the Fermi level have gaps of 0.29 to 0.56 meV, a spread of 58% of their mean.", "The coupling makes the electrons 1 + λ = 1.79 times as heavy, and with that their heat capacity over the temperature is γ = 12.60 mJ/(mol K²) per formula unit. The bands alone give a plasma energy of E = 4.4 eV and a Fermi speed of v = 0.55 × 10⁶ m/s, in the mean over directions. Without defects, the London penetration depth is then ħc√(1 + λ)/E = 59 nm. Mitrović's fit gives a superconducting gap of Δ = 0.424 meV for the isotropic transition, and so a coherence length of ħv/(πΔ(1 + λ)) = 153 nm.", "With an eighth of the points on the mesh for the Fermi surface, λ comes out within 1%, and the transition within 0.1 K. The full mesh's density of states is within 3% of the converged one. These numbers are from the run at 13, 38 and 94 Å. At q = (0.5, 0, 0.5) in the reciprocal axes of the cell that is given, where a distortion would double the primitive cell, the phonons are merely interpolated, so an instability there could be missed. The usual correction of the interpolated phonons, from a finer mesh of k-points, couldn't be had, so they are interpolated plainly, which can put λ a fifth or more off.", "The remaining notes are on the crystal's structure and ground state.", "The crystal lies 85 meV per atom above another structure of this formula, one from the Materials Project in space group Cmmm."]}, "run_times": {"this_property": ["r²SCAN single point, 2 runs (6 atoms): 6 s (96 k-points) and 14 s (972 k-points) on 4 vCPUs (Intel Xeon).", "r²SCAN relaxation (6 atoms, 441 k-points, 4 steps): 14 s on 4 vCPUs (Intel Xeon).", "r²SCAN DFPT electron–phonon coupling with its ground state, Boltzmann resistivity and Eliashberg equations (6 atoms, 324 k-points, 12-point q-mesh, 6,144-point fine k- and q-mesh): 9.8 min on 16 vCPUs (Intel Xeon).", "r²SCAN DFPT electron–phonon coupling with its ground state, Boltzmann resistivity and Eliashberg equations (6 atoms, 9×9×9 k-mesh, 3×3×3 q-mesh, 22×22×22 fine k- and q-mesh): 9.2 min on 60 vCPUs (Intel Xeon).", "r²SCAN DFPT electron–phonon coupling with its ground state, Boltzmann resistivity and Eliashberg equations, completed despite an imaginary phonon (6 atoms, 288 k-points, 36-point q-mesh, 7,776-point fine k- and q-mesh): 8.3 min on 60 vCPUs (Intel Xeon).", "Together these used 20 vCPU-hours."]}}